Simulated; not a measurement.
{"formula": "FeSi0.233Rh0.767", "space_group": "Pm-3m", "property": "random alloy", "of": {"alloy": "FeSi1-xRhx", "x": 0.767}, "method": {"name": "r²SCAN on a special quasirandom cell of 60 atoms, at 0 K and without the entropy of mixing", "program": "The DFT code, and icet 4.0 for the arrangement", "known_error": "We have no test on such alloys, and in our tests on eight alloys of two metals, the mixing energy missed the measured or fitted one by 17 meV per atom on average, and by 48 in Cu–Au."}, "notes": ["The cell's spins were started in the ferromagnetic order that was found for FeRh. No other start was tried, so a lower state may exist, and a real alloy's spins may be disordered. The mixing energy is taken from each end member's own lowest state, which for FeSi has no moments.", "In our tests on metals, r²SCAN made strong magnets' moments 14% too large on average, and gave moments to many that have no magnetic order, which can also shift a mixing energy.", "Spin–orbit coupling is left out, though it is strong on Rh, and can change or remove the moments, and with them the order and any gap.", "The distances are means over each shared site's 8 nearest atoms in the structure that is given, and leave out any bond that the cell has formed since.", "The formation energy is relative to ferromagnetic bcc Fe, fcc Rh and diamond Si.", "r²SCAN puts the magnetic metals Cr, Fe and Co too low in energy beside many of their compounds, so one that has been made can seem unstable, most of all where that element is among its competing phases. In our tests, the formation energies of CoSb, Co₂P, Zr₂Co, HfCo₂, FeGe, FeSi and Cr₃Si lay about 0.1 to 0.2 eV per atom above measured ones, but those of Pt's alloys with Cr or Fe (CrPt₃, FePt, FePt₃ and Fe₃Pt) lay about as far below."], "caution": "Some of these results are doubtful; see the notes after them.", "values": {"mixing_energy_meV_per_atom": 65.0, "interaction_parameter_eV_per_shared_site": 0.727, "formation_energy_eV_per_atom": -0.178, "net_spin_moment_μB_per_atom": 1.8, "mean_sizes_of_spin_moments_in_atomic_spheres_μB": {"Fe": 3.05, "Rh": 0.86, "Si": 0.08}, "density_g_per_cm3": 9.04, "volume_Å3_per_atom": 12.98, "volume_above_vegards_law_percent": 12.9, "mean_lengths_of_the_given_structures_bonds_Å": {"Fe–Si": 2.78, "Fe–Rh": 2.78}}, "structure": {"cell": {"a": 3.051}, "sites": [["Fe", "1a", 0, 0, 0], [{"Si": 0.233, "Rh": 0.767}, "1b", 0.5, 0.5, 0.5]], "relaxed_in": "r²SCAN", "starting_structure": "one between the relaxed FeSi and FeRh, both begun in the structure of FeSi, which is a calculated one from the Materials Cloud three-dimensional crystals database, as copied in the data set Massive Atomic Diversity"}, "ground_state": {"method": "r²SCAN", "program": "dft", "energy_above_hull_meV_per_atom": 201}, "notes_on_the_results": {"notes": ["The cell didn't keep the structure that is given, since its atoms moved up to 1.5 Å from their sites and it was strained by 24%, so its values are those of a distorted form.", "Among measured and predicted phases the hull is of Fe3Rh (P4/mmm), Rh3Si2 (P-3m1) and Fe5Rh3 (Cmmm), and lies 136 meV per atom below the end members in this structure, from which the mixing energy is taken.", "The mixing energy takes the end members on the cell's own k-points, and would be 65.0 meV per atom with them on their usual meshes. In our tests on small cells of metals, the k-points left errors of up to 4 meV per atom in the mixing energy.", "The structure is the supercell's average, in FeSi's symmetry, and the atoms lie up to 1.52 Å from its sites. A learned potential took the relaxation's first steps, and DFT finished it."]}, "run_times": {"this_property": ["r²SCAN single point, 17 runs: from 2 s (2 atoms, 2,662 k-points, light settings) to 11 s (4 atoms, 1,728 k-points, spin-polarised, light settings) on 4 vCPUs (AMD EPYC), summing to 82 s.", "r²SCAN relaxation, 4 runs: from 4 s (2 atoms, 4,394 k-points, 6 steps) to 9 s (4 atoms, 9×9×9 k-mesh, spin-polarised, 7 steps) on 4 vCPUs (AMD EPYC), summing to 29 s.", "r²SCAN single point with band energies, 4 runs (2 atoms, 2,000 k-points): from 2 s (bands at 9 k-points) to 6 s (bands at 338 k-points) on 4 vCPUs (AMD EPYC), summing to 17 s.", "The learned potential PET-OMat, first guess at the structure, which DFT may not use (2 atoms): 11 s on 4 vCPUs (AMD EPYC).", "r²SCAN single point, 10 runs: from 5 s (2 atoms, 500 k-points, spin-polarised) to 20 s (2 atoms, 4,320 k-points) on 4 vCPUs (AMD EPYC), summing to 99 s.", "r²SCAN single point, 2 runs (spin-polarised): 27 s (2 atoms, 4,320 k-points) and 9.4 min (60 atoms, 144 k-points) on 16 vCPUs (AMD EPYC).", "r²SCAN relaxation, 4 runs (spin-polarised): from 4 s (4 atoms, 9×9×9 k-mesh, 4 steps) to 17 s (2 atoms, 8,788 k-points, 4 steps) on 4 vCPUs (AMD EPYC), summing to 41 s.", "r²SCAN relaxation, 2 runs (spin-polarised): 11 s (4 atoms, 16×16×16 k-mesh, 5 steps) and 5.1 min (60 atoms, 64 k-points, 3 steps) on 16 vCPUs (AMD EPYC).", "r²SCAN single point with band energies (2 atoms, 8,788 k-points, bands at 288 k-points, spin-polarised): 13 s on 4 vCPUs (AMD EPYC).", "The learned potential PET-OMat, relaxations of the shaken end members, with the choice of their supercell (60 atoms): 26 s on 4 vCPUs (AMD EPYC).", "icet and the learned potential PET-OMat, search for a special quasirandom structure, and its relaxation to start DFT from (60 atoms): 96 s on 4 vCPUs (AMD EPYC).", "r²SCAN relaxation, unconverged, 3 runs (60 atoms, 64 k-points, spin-polarised): from 12 min (7 steps) to 13 min (6 steps) on 16 vCPUs (AMD EPYC), summing to 37 min.", "Together these used 14 vCPU-hours.", "Its runs, timed or not, include those on its pure end members."]}}